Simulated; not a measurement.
{"formula": "ZnBeGe2N4", "space_group": "I-4", "property": "point defect", "of": {"defect": "N vacancy"}, "method": {"name": "r²SCAN supercell at one k-point, searched from several starting structures in PBEsol, corrected for its size, and set against HSE06's band edges", "program": "VASP 6.6.1, with our DFT code for the band edges and the permittivity, and pydefect 0.10.1 for the correction", "known_error": "Seven anion vacancies' levels were 0.6 eV from measured ones on average; formation energies were 0.5 eV off for Schottky and Frenkel pairs, nearly all in halides, and a like calculation of neutral oxygen vacancies was 0.8 eV off."}, "notes": ["Charges from +3 to −1 were calculated, in a supercell of 80 atoms whose images lie 9.7 Å apart. There, at one mean-value k-point, away from Γ, VASP relaxed twelve defect structures with PBEsol, and then, with r²SCAN, the best at each charge that the defect held. A relaxation stops, often at its first step in the second functional, once it is predicted to gain under 4 meV more in the first or 8 meV in the second, and that gain is counted. One that runs out of steps may have up to 50 meV left. The size correction (after Kumagai and Oba) uses a static permittivity of 9.7 to 9.8 by axis.", "The remaining notes are on the crystal's structure and ground state.", "The gap in r²SCAN is typically 20 to 30% too narrow, by our tests."], "caution": "Some of these results are doubtful; see the notes after them.", "values": {"host_band_gap_eV": 3.83, "stable_charges": [1, 0, -1], "transition_levels": [{"charges": "+1/0", "above_valence_band_eV": 2.55, "below_conduction_band_eV": 1.28}, {"charges": "0/-1", "above_valence_band_eV": 3.21, "below_conduction_band_eV": 0.61}], "formation_energy_with_fermi_level_at_valence_band_top_eV": {"+1": -0.28, "0": 2.27, "-1": 5.48}, "formation_energy_with_fermi_level_in_mid_gap_eV": 1.63, "growth_for_these_energies": {"chemical_potentials_from_elements_at_0_K_eV": {"N": -0.67}, "in_equilibrium_with": ["the phases into which the crystal would decompose, in its place", "elemental Ge", "elemental Zn", "solid ZnGeN₂ from the Materials Project"]}, "unpaired_electrons": {"+1": 0, "0": 1, "-1": 0}, "capture_of_a_carrier": {"charge_before": 0, "captures": "hole", "zero_phonon_line_eV": 2.55, "relaxation_energy_eV": 0.54, "mean_phonon_energy_meV": 64, "huang_rhys_factor": 8.4, "classical_barrier_to_nonradiative_capture_eV": 1.87, "emission_peak_if_radiative_eV": 2.01, "emission_width_at_300_K_eV": 0.48}}, "structure": {"cell": {"a": 4.352, "c": 8.648}, "sites": [["Zn", "2a", 0, 0, 0], ["Be", "2c", 0, 0.5, 0.25], ["Ge", "2b", 0, 0, 0.5], ["Ge", "2d", 0, 0.5, 0.75], ["N", "8g", 0.2286, 0.2429, 0.3658]], "relaxed_in": "r²SCAN", "starting_structure": "a calculated one from the Open Quantum Materials Database"}, "ground_state": {"method": "r²SCAN", "program": "our DFT code", "energy_above_hull_meV_per_atom": 38, "magnetic_order": "none"}, "notes_on_the_results": {"notes": ["Aligned by the mean electrostatic potential, HSE06's valence-band top lies 0.63 eV below r²SCAN's, and its conduction-band bottom 0.23 eV above r²SCAN's, whose gap is 2.96 eV with the supercell's settings. Unless it is said below, a deep level stays put while those edges move, so its depth changes by that edge's shift.", "At a charge of +1, its nearest Be (at first 1.80 Å away) moves about 0.4 Å outwards, its 2 nearest Ge (at first 1.87 Å away) move about 0.1 Å inwards, and its nearest Zn (at first 2.00 Å away) moves about 0.05 Å inwards. At a charge of 0, with one unpaired electron and 58% of the atoms' spin on two Ge and one N, its nearest Be (at first 1.80 Å away) moves about 0.4 Å outwards, its 2 nearest Ge (at first 1.87 Å away) move about 0.05 Å inwards, and its nearest Zn (at first 2.00 Å away) moves about 0.2 Å inwards. At a charge of −1, its nearest Be (at first 1.80 Å away) moves about 0.3 Å outwards, its 2 nearest Ge (at first 1.87 Å away) move about 0.1 Å inwards, and its nearest Zn (at first 2.00 Å away) moves about 0.3 Å inwards.", "By these energies the crystal can't form from N₂ at 1000 K and 1 bar (−1.03 eV for N), so, of the growths that its competing phases allow, the one that needs the least of that gas is taken, whether or not it is the best. These energies put the crystal 38 meV per atom above its competing phases of other formulas, so it is taken as level with them, which narrows the chemical potentials' range or fixes them.", "At a charge of 0 the defect can capture a hole from the valence-band top, which frees 2.55 eV. The atoms then move, by 2.2 amu^½ Å in mass-weighted distance, and give 0.54 eV to phonons, so the emission peaks at 2.01 eV. Of that relaxation, 0.16 eV is the correction for the cell's size, mostly for the ions' polarisation beyond it. The motion and its forces are only those within the cell. By the forces that set off that motion, the phonons' mean energy is 64 meV, and so the Huang–Rhys factor is 8.4. That makes the band 0.44 eV wide at half its height in the cold, and 0.48 eV at 300 K. The two states' parabolas cross 1.9 eV up, which is the classical barrier to capture without light. Any error in HSE06's gap passes into these energies. Stiff modes rule the phonons' mean energy, so the Huang–Rhys factor is a lower bound. In our tests in GaN, this method's emission peaks were 0.15 to 0.9 eV too low.", "With the Fermi level less than 0.28 eV above the valence-band top its energy is below zero, so it would form until it had pushed the Fermi level back.", "HSE06 often makes so wide a gap too narrow, by a few tenths of an eV or, in the widest, by over 2 eV, so levels may lie further from one edge or both than is given, and one just inside the true gap may be missed. The edges' error also passes into the formation energies of charged states, and of those with a shallow or localised carrier."]}, "run_times": {"this_property": ["Our DFT code, r²SCAN single point (8 atoms, 128 k-points): 4 s on 4 vCPUs (AMD EPYC 9R45).", "Our DFT code, HSE06 single point (8 atoms, 128 k-points): 15 s on 16 vCPUs (AMD EPYC).", "Our DFT code, r²SCAN single point with band energies (8 atoms, 245 k-points, bands at 4 k-points): 8 s on 4 vCPUs (AMD EPYC).", "Our DFT code, r²SCAN DFPT Γ-point phonons, permittivity and Born charges with their ground state (8 atoms, 6×6×6 k-mesh, further k-points of its own for the field's response): 18 s on 16 vCPUs (AMD EPYC).", "pydefect, finite-size charge corrections, 13 runs: 2 to 3 s each on 4 vCPUs, summing to 27 s.", "Its runs, timed or not, include those on the perfect crystal, and any on an element, but not those behind its hull of competing phases."]}}